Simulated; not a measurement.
{"formula": "CaCoPoO5", "space_group": "C2/c", "property": "magnetic ground state among collinear orders", "method": {"name": "r²SCAN+U (U = 2.3 eV on Co)", "program": "dft", "known_error": "On oxides and halides with a U in our tests, it told rightly whether a magnet has a net moment or is an antiferromagnet in 158 of 184, missed measured ordered moments by 0.3 μB on average, and gave an order to 10 of 11 that really have none."}, "notes": ["The moments are spins alone, and a site's is that within a sphere whose radius is about 0.4 of its atom's shortest bond.", "The values with spin–orbit coupling rest on a further run, with no atom moved and the spins started along c. All the others leave it out.", "Nearly all the compounds of Po from which the hull is built are copies of like elements' compounds, so a missing competing phase is likelier than usual.", "Without spin–orbit coupling, the gap in r²SCAN+U of a compound of Pb, Bi or Po can be far wider than the real one, as it is in PbTe and Bi₂Te₃."], "caution": "Some of these results are doubtful; see the notes after them.", "values": {"magnetic_order": "antiferromagnetic", "kind_of_order_is_decided_in_this_method": true, "net_moment_μB_per_formula_unit": 0.0, "site_moments_μB": {"Co": [2.44, -2.44]}, "with_spin_orbit": {"sizes_of_spin_moments_μB": {"Co": 2.44}}, "without_it_on_the_same_k_points": {"sizes_of_spin_moments_μB": {"Co": 2.44}}, "list_of_orders": [{"order": "the ground state's order (spins opposed in all of the Co–Co pairs at 4.10 Å and none at 5.22 Å)", "energy_meV_per_magnetic_atom": -10.8}, {"order": "spins opposed in half of the Co–Co pairs at 4.10 Å and half at 5.22 Å", "energy_meV_per_magnetic_atom": -6.5}, {"order": "spins opposed in half of the Co–Co pairs at 4.10 Å and all at 5.22 Å", "energy_meV_per_magnetic_atom": -5.6}, {"order": "spins opposed in all of the Co–Co pairs at 4.10 Å and half at 5.22 Å", "energy_meV_per_magnetic_atom": -4.9}, {"order": "parallel spins", "energy_meV_per_magnetic_atom": 0}]}, "structure": {"cell": {"a": 6.837, "b": 9.443, "c": 7.652, "beta": 114.64}, "sites": [["Ca", "4e", 0, 0.3377, 0.25], ["Co", "4e", 0, 0.688, 0.25], ["Po", "4a", 0, 0, 0], ["O", "4e", 0, 0.0876, 0.25], ["O", "8f", 0.1146, 0.1973, 0.6075], ["O", "8f", 0.1856, 0.4511, 0.9243]], "relaxed_in": "r²SCAN+U (U = 2.3 eV on Co)", "starting_structure": "a guess, made by putting other elements into another crystal's structure, with its cell estimated from like compounds, by learned potentials and a fit to DFT's volumes"}, "ground_state": {"method": "r²SCAN+U", "program": "dft", "energy_above_hull_meV_per_atom": 106}, "notes_on_the_results": {"notes": ["By their coarse meshes of k-points, the list's energies can be several meV off.", "Spins are opposed in all of the Co–Co pairs at 4.10 Å and in none at 5.22 Å. The spins form alternating (100) layers, 3.1 Å apart.", "This is the lowest state found from 11 collinear starts. The list's distances and energies, per Co, are from rougher runs with fewer k-points, on the structure relaxed from parallel spins. With the full k-points, and relaxed only where that promised a gain, this state lies 10.8 meV per Co below parallel spins. Relaxing this order promised next to no gain, so its structure is the one to which the parallel start relaxed. The list leaves out further states, from −3.5 up.", "The electrons with a U may settle in several states, and this is the lowest that a search found in this cell.", "The ground state's band edges weren't searched for again with spin–orbit coupling, so its gap with that may be too wide."]}}